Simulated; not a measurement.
{"formula": "Pd3PtAg2", "space_group": "P2_1/m", "property": "relaxed structure and formation energy", "method": {"name": "r²SCAN", "program": "dft", "known_error": "On alloys and other crystals with few anions or none in our tests, it missed measured formation enthalpies by 0.05 eV per atom and volumes by 1.5% on average. Its competing phases and elements may have used any of our builds. Put on one zero, their energies agreed within 0.13 meV per atom in nine of ten, but about one magnetic run in fifty ended in another state."}, "notes": ["A learned potential took the relaxation's first steps, and DFT finished it. No distortion of lower symmetry was looked for, except any that an order of spins or orbitals brings, so the crystal may be unstable against one.", "The values with spin–orbit coupling rest on a further run, with no atom moved. All the others leave it out.", "The hull is built from a list of measured and predicted phases of these elements, in the same method. Most of those were relaxed by a learned potential and then loosely by DFT, which in a few left the potential's cell as it was.", "In our tests the cohesive energies of 22 transition metals missed by 0.4 eV per atom on average, and a compound carries its elements' errors in proportion.", "The states at the Fermi level are averaged over about 0.1 eV.", "A label such as Pd1 counts that element's sites, in the structure's order.", "The formation energy is relative to fcc Pd (ferromagnetic in r²SCAN, unlike the real metal; the moments lower that metal by about 10 meV per Pd atom), fcc Pt and fcc Ag.", "Our list of phases has no other structure of this formula, so none was compared."], "structure": {"cell": {"a": 7.99, "b": 2.778, "c": 8.468, "beta": 90.85}, "sites": [["Pd", "2e", 0.1183, 0.25, 0.4125], ["Pd", "2e", 0.6216, 0.25, 0.0859], ["Pd", "2e", 0.6253, 0.25, 0.7497], ["Pt", "2e", 0.1287, 0.25, 0.7503], ["Ag", "2e", 0.1281, 0.25, 0.0831], ["Ag", "2e", 0.6271, 0.25, 0.4198]], "relaxed_in": "r²SCAN", "before_relaxation": {"source": "a calculated one from the Alexandria database", "space_group": "P2_1/m", "cell": {"a": 8.07, "b": 2.808, "c": 8.547, "beta": 90.71}, "sites": [["Pd", "2e", 0.1183, 0.25, 0.4129], ["Pd", "2e", 0.6213, 0.25, 0.0861], ["Pd", "2e", 0.626, 0.25, 0.7495], ["Pt", "2e", 0.1284, 0.25, 0.7502], ["Ag", "2e", 0.1278, 0.25, 0.083], ["Ag", "2e", 0.6271, 0.25, 0.4193]]}}, "values": {"formation_energy_eV_per_atom": -0.033, "energy_above_hull_meV_per_atom": 36, "cohesive_energy_eV_per_atom": 3.99, "band_gap_eV": 0.0, "states_at_fermi_level_per_eV_per_atom": 0.93, "unenhanced_sommerfeld_coefficient_mJ_per_K2_per_mol_of_atoms": 2.19, "density_g_per_cm3": 12.9, "volume_Å3_per_atom": 15.66, "magnetic_order": "none", "formation_energy_with_spin_orbit_eV_per_atom": -0.031, "band_gap_with_spin_orbit_eV": 0.0, "states_at_fermi_level_with_spin_orbit_per_eV_per_atom": 0.94, "dimensions_of_bonding": 3, "is_polar": false, "nearest_neighbours_Å": {"Pd–Pt": 2.77, "Ag–Ag": 2.78, "Pd–Pd": 2.78}, "neighbours": {"Pd1": "3 Pt (2 at 2.77 and 1 at 2.86 Å), 6 Pd (2 at 2.78, 2 at 2.79 and 2 at 2.85 Å) and 3 Ag (1 at 2.79 and 2 at 2.83 Å) [cuboctahedron]", "Pd2": "7 Pd (4 at 2.78, 2 at 2.80 and 1 at 2.85 Å), 2 Pt at 2.78 Å and 3 Ag (1 at 2.83 and 2 at 2.84 Å) [cuboctahedron]", "Pd3": "7 Pd (2 at 2.78, 2 at 2.80 and 3 at 2.85 Å) and 5 Ag (2 at 2.78, 1 at 2.79 and 2 at 2.82 Å) [cuboctahedron]", "Pt": "5 Pd (2 at 2.77, 2 at 2.78 and 1 at 2.86 Å), 2 Pt at 2.78 Å and 5 Ag (2 at 2.81, 1 at 2.82 and 2 at 2.87 Å) [cuboctahedron]", "Ag1": "4 Ag (2 at 2.78 and 2 at 2.83 Å), 5 Pd (2 at 2.78, 1 at 2.79 and 2 at 2.84 Å) and 3 Pt (1 at 2.82 and 2 at 2.87 Å) [cuboctahedron]", "Ag2": "4 Ag (2 at 2.78 and 2 at 2.82 Å), 6 Pd (1 at 2.79, 2 at 2.82 and 3 at 2.83 Å) and 2 Pt at 2.81 Å [cuboctahedron]"}, "lowest_mixture_of_other_formulas": [{"formula": "Pd2PtAg", "space_group": "Cmmm", "share_of_atoms": 0.667, "formation_energy_eV_per_atom": -0.066, "structure_is_from": "OQMD"}, {"formula": "PdAg", "space_group": "R-3m", "share_of_atoms": 0.333, "formation_energy_eV_per_atom": -0.076, "structure_is_from": "the Materials Project"}], "energy_above_that_mixture_meV_per_atom": 36}, "notes_on_the_results": {"notes": ["No lower state came from starting with parallel or opposed spins."]}, "run_times": {"relaxation_and_ground_state": ["The learned potential PET-MAD, first guess at the structure, which DFT may not use (12 atoms): 12 s on 4 vCPUs (AMD EPYC).", "r²SCAN single point, 2 runs (12 atoms): 23 s (162 k-points, light settings) and 30 s (56 k-points, spin-polarised) on 4 vCPUs (Intel Xeon).", "r²SCAN single point, 20 runs (12 atoms): from 6 s to 16 s (both of those: 162 k-points, spin-polarised, light settings) on 16 vCPUs (AMD EPYC), summing to 3.9 min.", "r²SCAN relaxation, 2 runs (12 atoms): 13 s (210 k-points, 5 steps) and 35 s (480 k-points, 4 steps) on 16 vCPUs (AMD EPYC).", "r²SCAN single point with band energies (12 atoms, 264 k-points, bands at 346 k-points): 14 s on 16 vCPUs (AMD EPYC).", "r²SCAN single point with density of states (12 atoms, 108 k-points, 864-point k-mesh for the density of states): 12 s on 16 vCPUs (AMD EPYC).", "r²SCAN+SOC single point with density of states (12 atoms, 108 k-points, 864-point k-mesh for the density of states): 59 s on 16 vCPUs (AMD EPYC).", "Together these used 1.7 vCPU-hours."]}}